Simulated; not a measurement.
{"title": "On fluorinated α-Al₂O₃(0001), with 15.3 F per nm², one Al atom takes 2 Cl in exchange for the surface's halide", "sort": "ligand exchange", "process": "A model of a step in thermal atomic layer etching. Materials and reagents are varied systematically, so this pair needn't be a known or workable etch.", "surface": "fluorinated α-Al₂O₃(0001), with 15.3 F per nm². The reacting atom is one of the top Al atoms, chosen for its bonds to F. It starts with 3 O and 3 F as neighbours, of which no F is terminal.", "notation": "Each energy is that of its equation's right side less the left, so it's negative where energy is released. What isn't in square brackets is a gas.", "series": [{"series": "On fluorides and fluorinated surfaces, a metal atom takes 2 Cl in exchange for the surface's halide", "what_changes": "the surface", "here": "fluorinated α-Al₂O₃(0001), with 15.3 F per nm²"}, {"series": "On surfaces of Al₂O₃ that end in a halide, a metal atom takes 2 Cl in exchange for the surface's halide", "what_changes": "the face or the site", "here": "fluorinated α-Al₂O₃(0001), with 15.3 F per nm²"}, {"series": "On fluorinated α-Al₂O₃(0001), with 15.3 F per nm², one Al atom takes 2 of an anionic ligand in exchange for the surface's halide", "what_changes": "the ligand", "here": "Cl"}, {"series": "On fluorinated α-Al₂O₃(0001), with 15.3 F per nm², one Al atom takes one Cl after another", "what_changes": "their number", "here": 2}], "method": {"slab": "The slab was cut from the bulk crystal, with 4 Al–O₃–Al layers, of which the lowest is held. Each outer Al and its three O were replaced by three F. Its back has the same ending, which is held too. For this record DFT relaxed all but the 28 held atoms of the slab's 126 (Al₄₂O₄₂F₄₂), in a periodic cell of 12.58 by 12.58 Å at 120° (1.37 nm²) that is 25 Å high.", "dft": "Plane-wave PAW DFT in our DFT code, with a cutoff of 570 eV (around which the plane waves fade out), the Γ point alone, Gaussian smearing of 0.02 eV and a dipole correction. Each gas is one molecule in a box, at the same cutoff. Structures were converged on r²SCAN+rVV10's own forces, to 0.03 eV/Å unless a doubt says otherwise, by our optimiser, in which a learned potential only chooses the next point. Each energy is then a single point with a search for lower electronic states, magnetic ones included. The values in HSE06-D3(BJ), rev-vdW-DF2, RPBE and ωB97M-V are such single points on r²SCAN+rVV10's structures, and not those methods' own minima or saddles. RPBE has no dispersion term, so can put a state that dispersion binds, as it does a large adsorbed molecule, far too high.", "search": "Each changed surface was searched with the potential PET-MAD-S 1.6, learned from r²SCAN without spin, with D3(BJ) added, in 144 to 480 relaxations from random starts, short hot dynamics, ligands placed anew and hops of anions. Only forms in which every ligand is whole and bonded to the reacting atom, and no other metal atom has moved by over 1.6 Å, were counted. Those counts include a deeper search, from new starts and with more moves of anions, for the surface with 2 Cl on its Al atom and 2 F fewer and the surface without its Al atom and 3 F. The vacancy was also searched without the limit on moves, which gained 0.1 eV at most. Molecules' shapes and spins were searched with the learned potential OrbMol-v2. DFT relaxed the lowest one or few of each, and its own lowest is given. A lower form may exist."}, "known_errors": ["This sort missed our check against the temperatures at which chlorosilanes and TiCl₄ begin to etch fluoride powders, which tests only an order. Over 17 cases, the energy of an atom's whole removal from one flat face in r²SCAN+rVV10 put 28 of 38 like pairs (74%) in the measured order, where the mark was 75% and chance gives 50%. Those cases rest on seven slabs, and no other ligand or sort of surface was tested.", "A search with twice the effort and another seed led DFT to a form of one of the changed surfaces over 0.1 eV lower in 11 of 46 repeated cases (by up to 1.33 eV). Those repeats were made without any deeper search. On halides, slabs with 1.5 to 2.1 times the atoms changed 12 cases' energies by 0.076 eV on average (2.1% of their mean size), and by at most 0.22. VASP, on the same structures and where it found the same total moments, changed 26 cases' energies by 0.035 eV on average (1.3% of their mean size), and by at most 0.18. A finer k-mesh changed 24 cases' energies by 0.007 eV on average (0.2% of their mean size), and by at most 0.08.", "With two or more ligands on the atom, one search alone can miss a far lower form. ", "Molecules and crystals passed our check of the changes between like cases, against measured or tabulated enthalpies, which include the vibrations that these energies lack. r²SCAN+rVV10's mean errors, with their shares of the enthalpies' mean size, were 0.17 eV (5%) for 19 sublimations of halides, 0.10 eV (9%) for 13 gaseous dimers and adducts, 0.31 eV (33%) for 9 gas reactions that each exchange two to four F for Cl (half of it from InF₃ alone) and 0.33 eV (35%) for 4 reactions that form gaseous acetylacetonates. In the first two groups its values mostly lie above the enthalpies. On r²SCAN+rVV10's structures the four shares were 4, 8, 50 and 52% in HSE06-D3(BJ); 11, 10, 39 and 46% in rev-vdW-DF2; 43, 42, 41 and 53% in RPBE; 4, 5, 35 and 24% in ωB97M-V.", "Energies are electronic ones, extrapolated to no smearing, with no zero-point, thermal or entropy terms and no spin–orbit coupling. They hold for this slab and coverage, and the slab's size wasn't varied for this case.", "These are differences between minima. No barrier was calculated, nor any decomposition of the ligands, and each gas is the one written molecule, though some would condense or form larger ones."], "doubts": ["Its metal atoms are sixfold, under a closed layer of bridging F, so it's probably far less reactive than a rough fluorinated surface."], "values": [{"quantity": "energy to take up the last ligand from its acid", "definition": "[the surface with 1 Cl on its Al atom and 1 F fewer] + HCl → [the surface with 2 Cl on its Al atom and 2 F fewer] + HF", "eV": {"r²SCAN+rVV10": 1.34, "HSE06-D3(BJ)": 1.12, "rev-vdW-DF2": 1.27, "ωB97M-V": 1.25}}, {"quantity": "energy for the atom to leave with its ligands", "definition": "[the surface with 2 Cl on its Al atom and 2 F fewer] → [the surface without its Al atom and 3 F] + AlFCl₂", "eV": {"r²SCAN+rVV10": 2.8, "HSE06-D3(BJ)": 2.85, "rev-vdW-DF2": 2.11, "RPBE": 0.06, "ωB97M-V": 2.78}, "agreement": "The 4 methods with dispersion agree on the sign, and span 0.74 eV, or 26% of r²SCAN+rVV10's value. RPBE, without dispersion, has the same sign as r²SCAN+rVV10."}, {"quantity": "energy for the atom to leave as its plain halide", "definition": "[the starting surface] → [the surface without its Al atom and 3 F] + AlF₃", "eV": {"r²SCAN+rVV10": 4.86, "HSE06-D3(BJ)": 4.6, "rev-vdW-DF2": 4.01, "RPBE": 2.45, "ωB97M-V": 4.67}, "agreement": "The 4 methods with dispersion agree on the sign, and span 0.85 eV, or 17% of r²SCAN+rVV10's value. RPBE, without dispersion, has the same sign as r²SCAN+rVV10."}, {"quantity": "energy of the whole removal from this site", "definition": "[the starting surface] + 2 HCl → [the surface without its Al atom and 3 F] + AlFCl₂ + 2 HF", "eV": {"r²SCAN+rVV10": 5.29, "HSE06-D3(BJ)": 4.91, "rev-vdW-DF2": 4.48, "RPBE": 2.85, "ωB97M-V": 5.1}, "agreement": "The 4 methods with dispersion agree on the sign, and span 0.81 eV, or 15% of r²SCAN+rVV10's value. RPBE, without dispersion, has the same sign as r²SCAN+rVV10."}, {"quantity": "dimerisation energy of the product", "definition": "2 AlFCl₂ → (AlFCl₂)₂", "eV": {"r²SCAN+rVV10": -2.11, "HSE06-D3(BJ)": -1.98, "rev-vdW-DF2": -1.8, "RPBE": -1.43, "ωB97M-V": -2.01}, "agreement": "The 4 methods with dispersion agree on the sign, and span 0.31 eV, or 15% of r²SCAN+rVV10's value. RPBE, without dispersion, has the same sign as r²SCAN+rVV10."}, {"quantity": "energy to take up the last ligand from another reagent", "definition": "[the surface with 1 Cl on its Al atom and 1 F fewer] + SiCl₄ → [the surface with 2 Cl on its Al atom and 2 F fewer] + SiFCl₃", "eV": {"r²SCAN+rVV10": 0.8, "HSE06-D3(BJ)": 0.68, "rev-vdW-DF2": 0.79, "ωB97M-V": 0.73}}, {"quantity": "energy of the whole removal from this site by that reagent", "definition": "[the starting surface] + 2 SiCl₄ → [the surface without its Al atom and 3 F] + AlFCl₂ + 2 SiFCl₃", "eV": {"r²SCAN+rVV10": 4.21, "HSE06-D3(BJ)": 4.05, "rev-vdW-DF2": 3.53, "RPBE": 1.93, "ωB97M-V": 4.06}, "agreement": "The 4 methods with dispersion agree on the sign, and span 0.68 eV, or 16% of r²SCAN+rVV10's value. RPBE, without dispersion, has the same sign as r²SCAN+rVV10."}], "notes": ["In the search for the surface with 2 Cl on its Al atom and 2 F fewer, the learned potential met a form 0.20 eV below its own lowest, in which a ligand was no longer bonded to the reacting atom, and which DFT didn't calculate. That form was passed over, so the state may be metastable."], "states": {"about": "All of these are r²SCAN+rVV10's, unless a key names another method. An atom's number is its place in the cell, and a bonded neighbour is any atom within about 1.3 times the sum of the covalent radii. A slab's gap and edges are those of the whole thin slab at its k-points, surface states and underside included, so they aren't the material's own. Where a molecule has no bound empty level, its LUMO is a state of its box. The dipole is the whole cell's, and is positive where its positive end is on top. Numbers differ from state to state. Positions are those of the reacting atom, its ligands and their bonded neighbours, or of the atoms around a vacancy, with the vacuum along +z.", "each": [{"state": "the starting surface", "formula": "Al₄₂O₄₂F₄₂", "bonded_neighbours_Å": {"Al104": "F113 1.76, F116 1.76, F120 1.76, O79 1.92, O74 1.92, O73 1.92"}, "bonds_that_tie_it_to_the_surface_Å": {"Al104": [1.76, 1.76, 1.76, 1.92, 1.92, 1.92]}, "bader_charges_e": {"Al104": 2.62}, "gap_eV": {"r²SCAN+rVV10": 7.71, "HSE06-D3(BJ)": 8.7}, "band_edges_from_the_vacuum_eV": {"r²SCAN+rVV10": {"highest_filled": -9.32, "lowest_empty": -1.61}, "HSE06-D3(BJ)": {"highest_filled": -10.19, "lowest_empty": -1.5}}, "dipole_e_Å": -0.04}, {"state": "the surface with 1 Cl on its Al atom and 1 F fewer", "formula": "Al₄₂O₄₂ClF₄₁", "bonded_neighbours_Å": {"Al104": "F119 1.76, F115 1.77, O79 1.92, O74 1.93, O73 1.93, Cl126 2.19"}, "bonds_that_tie_it_to_the_surface_Å": {"Al104": [1.76, 1.77, 1.92, 1.93, 1.93]}, "ligands'_bonds_to_metal_atoms_Å": ["Cl: Cl126–Al95 2.37, Cl126–Al104 2.19"], "rise_from_its_starting_place_Å": 0.04, "bader_charges_e": {"Al104": 2.6, "Cl126": -0.8}, "gap_eV": {"r²SCAN+rVV10": 7.19, "HSE06-D3(BJ)": 8.04}, "dipole_e_Å": -0.06}, {"state": "the surface with 2 Cl on its Al atom and 2 F fewer", "formula": "Al₄₂O₄₂Cl₂F₄₀", "bonded_neighbours_Å": {"Al104": "F115 1.77, O79 1.93, O74 1.93, O73 1.94, Cl126 2.20, Cl125 2.21"}, "bonds_that_tie_it_to_the_surface_Å": {"Al104": [1.77, 1.93, 1.93, 1.94]}, "ligands'_bonds_to_metal_atoms_Å": ["Cl: Cl125–Al95 2.35, Cl125–Al104 2.21", "Cl: Cl126–Al92 2.32, Cl126–Al104 2.20"], "rise_from_its_starting_place_Å": 0.08, "bader_charges_e": {"Al104": 2.57, "Cl125": -0.81, "Cl126": -0.81, "sum over the ligands": -1.62}, "gap_eV": {"r²SCAN+rVV10": 6.73, "HSE06-D3(BJ)": 7.54}, "band_edges_from_the_vacuum_eV": {"r²SCAN+rVV10": {"highest_filled": -8.36, "lowest_empty": -1.63}, "HSE06-D3(BJ)": {"highest_filled": -9.05, "lowest_empty": -1.5}}, "dipole_e_Å": -0.07, "positions_Å": "O73 1.12 0.94 10.33; O74 0.27 -1.45 10.26; O79 -1.38 0.50 10.30; Al92 -1.85 2.11 11.17; Al95 2.75 0.52 11.18; Al104 -0.03 -0.05 11.55; F115 -1.16 -1.21 12.27; Cl125 1.64 -0.67 12.87; Cl126 -0.40 1.63 12.92"}, {"state": "HCl", "formula": "HCl", "bonded_neighbours_Å": {"H1": "Cl2 1.28"}, "bader_charges_e": {"H1": 0.29, "Cl2": -0.29}}, {"state": "HF", "formula": "HF", "bonded_neighbours_Å": {"H1": "F2 0.92"}, "bader_charges_e": {"H1": 0.72, "F2": -0.72}}, {"state": "the surface without its Al atom and 3 F", "formula": "Al₄₁O₄₂F₃₉", "bonded_neighbours_Å": {"O74": "Al96 1.75, Al70 1.79, Al62 1.88", "O79": "Al92 1.75, Al69 1.79, Al62 1.88", "O73": "Al95 1.75, Al67 1.79, Al62 1.88", "Al96": "O74 1.75, O78 1.82, O83 1.86, F112 1.85, F118 1.86", "Al92": "O79 1.75, O76 1.82, O82 1.86, F106 1.85, F116 1.86", "Al95": "O73 1.75, O81 1.82, O88 1.86, F115 1.85, F111 1.86", "F116": "Al103 1.78, Al92 1.86", "F111": "Al99 1.78, Al95 1.86"}, "gap_eV": {"r²SCAN+rVV10": 6.72, "HSE06-D3(BJ)": 7.78}, "dipole_e_Å": 0.28, "positions_Å": "O73 7.45 11.89 10.23; O74 6.58 9.39 10.23; O79 4.84 11.39 10.23; Al92 4.46 12.93 10.98; Al95 8.96 11.46 10.98; Al96 5.44 8.29 10.98; F111 8.82 12.80 12.26; F116 3.37 12.13 12.26"}, {"state": "AlFCl₂", "formula": "AlCl₂F", "bonded_neighbours_Å": {"Al1": "F2 1.63, Cl4 2.06, Cl3 2.06"}, "bader_charges_e": {"Al1": 2.5, "F2": -0.87, "Cl3": -0.81, "Cl4": -0.81}, "homo_lumo_gap_eV": {"r²SCAN+rVV10": 6.73, "HSE06-D3(BJ)": 7.37}, "positions_Å": "Al1 8.07 8.00 8.28; F2 7.46 8.01 6.76; Cl3 8.34 6.20 9.24; Cl4 8.53 9.80 9.18"}, {"state": "AlF₃", "formula": "AlF₃", "bonded_neighbours_Å": {"Al1": "F4 1.63, F3 1.63, F2 1.63"}, "bader_charges_e": {"Al1": 2.6, "F4": -0.87}}, {"state": "(AlFCl₂)₂", "formula": "Al₂Cl₄F₂", "bonded_neighbours_Å": {"Al1": "F6 1.80, F2 1.80, Cl4 2.06, Cl3 2.06", "Al5": "F2 1.80, F6 1.80, Cl8 2.06, Cl7 2.06"}, "bader_charges_e": {"Al1": 2.53, "Al5": 2.53, "F6": -0.91, "Cl8": -0.81}}, {"state": "SiCl₄", "formula": "SiCl₄", "bonded_neighbours_Å": {"Si1": "Cl3 2.02, Cl2 2.02, Cl5 2.02, Cl4 2.02"}, "bader_charges_e": {"Si1": 3.03, "Cl5": -0.76}}, {"state": "SiFCl₃", "formula": "SiCl₃F", "bonded_neighbours_Å": {"Si1": "F2 1.57, Cl3 2.01, Cl4 2.01, Cl5 2.01"}, "bader_charges_e": {"Si1": 3.14, "F2": -0.86, "Cl5": -0.76}}]}, "run_times": ["r²SCAN+rVV10 relaxation in our DFT code, with the learned potential PET-MAD choosing the steps, 5 runs (122 to 126 atoms): 31 to 55 s each on 16 vCPUs (AMD EPYC).", "r²SCAN+rVV10 single point in our DFT code, with a search for lower electronic states, 5 runs (122 to 126 atoms): 44 to 105 s each on 16 vCPUs (AMD EPYC, Intel Xeon).", "search for low forms with the learned potential PET-MAD and D3(BJ), 7 runs (122 to 126 atoms): 1,350 to 4,270 s each on 16 vCPUs (AMD EPYC, Intel Xeon).", "search for low forms with the learned potential PET-MAD and D3(BJ) (126 atoms): 1,660 s on 32 vCPUs (Intel Xeon).", "rev-vdW-DF2 single point in our DFT code, with a search for lower electronic states, 5 runs (122 to 126 atoms): 33 to 85 s each on 16 vCPUs (AMD EPYC, Intel Xeon).", "RPBE single point in our DFT code, with a search for lower electronic states, 5 runs (122 to 126 atoms): 21 to 36 s each on 16 vCPUs (AMD EPYC).", "HSE06-D3(BJ) single point in our DFT code, with a search for lower electronic states, 5 runs (122 to 126 atoms): 11 to 15 s each on one H200.", "ωB97M-V single point in our DFT code, with a search for lower electronic states, 5 runs (122 to 126 atoms): 25 to 30 s each on one H200.", "search for a molecule's low forms with the learned potential OrbMol-v2, 7 runs (2 to 7 atoms): 9 to 21 s each on 8 vCPUs (AMD EPYC).", "r²SCAN+rVV10 relaxation of a molecule in our DFT code, with the learned potential OrbMol-v2 choosing the steps, 7 runs (2 to 8 atoms): 12 to 19 s each on 16 vCPUs (AMD EPYC).", "r²SCAN+rVV10 single point of a molecule in our DFT code, with a search for lower electronic states, 7 runs (2 to 8 atoms): 29 to 37 s each on 8 vCPUs (AMD EPYC).", "rev-vdW-DF2 single point of a molecule in our DFT code, with a search for lower electronic states, 7 runs (2 to 8 atoms): 18 to 26 s each on 8 vCPUs (AMD EPYC).", "RPBE single point of a molecule in our DFT code, with a search for lower electronic states, 7 runs (2 to 8 atoms): 9 to 12 s each on 8 vCPUs (AMD EPYC).", "HSE06-D3(BJ) single point of a molecule in our DFT code, with a search for lower electronic states, 6 runs (2 to 5 atoms): 17 to 28 s each on 8 vCPUs (AMD EPYC).", "ωB97M-V single point of a molecule in our DFT code, with a search for lower electronic states, 6 runs (2 to 5 atoms): 56 to 99 s each on 8 vCPUs (AMD EPYC).", "HSE06-D3(BJ) single point of a molecule in our DFT code, with a search for lower electronic states (8 atoms): 12 s on one H200.", "ωB97M-V single point of a molecule in our DFT code, with a search for lower electronic states (8 atoms): 17 s on one H100."]}